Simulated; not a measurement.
{"formula": "La2Pt3CuSb4", "space_group": "P-4m2", "property": "relaxed structure and formation energy", "method": {"name": "r²SCAN", "program": "our DFT code", "known_error": "On compounds other than oxides and halides in our tests, it missed measured formation enthalpies by 0.06 eV per atom and volumes by 1.6% on average. Its competing phases and elements may have used any of our builds. Put on one zero, their energies agreed within 0.13 meV per atom in nine of ten, but about one magnetic run in fifty ended in another state."}, "notes": ["A learned potential took the relaxation's first steps, and DFT finished it. No distortion of lower symmetry was looked for, except any that an order of spins or orbitals brings, so the crystal may be unstable against one.", "The values with spin–orbit coupling rest on a further run, with no atom moved. All the others leave it out. In our tests on six compounds, our DFT code and VASP differed by 0.01 eV per atom on average in the coupling's effect on the formation energy.", "The hull is built from a list of measured and predicted phases of these elements, in the same method. Most of those were relaxed by a learned potential and then loosely by DFT, which in a few left the potential's cell as it was.", "In our tests the cohesive energies of 22 transition metals missed by 0.4 eV per atom on average, and a compound carries its elements' errors in proportion.", "The states at the Fermi level are averaged over about 0.1 eV.", "A label such as Pt1 counts that element's sites, in the structure's order.", "The formation energy is relative to double hcp La, fcc Pt, fcc Cu and rhombohedral Sb.", "Our list of phases has no other structure of this formula, so none was compared."], "values": {"formation_energy_eV_per_atom": -0.896, "energy_above_hull_meV_per_atom": 66, "cohesive_energy_eV_per_atom": 4.79, "band_gap_eV": 0.0, "states_at_fermi_level_per_eV_per_atom": 0.28, "unenhanced_sommerfeld_coefficient_mJ_per_K2_per_mol_of_atoms": 0.66, "density_g_per_cm3": 10.3, "volume_Å3_per_atom": 22.79, "magnetic_order": "none", "formation_energy_with_spin_orbit_eV_per_atom": -0.876, "band_gap_with_spin_orbit_eV": 0.0, "states_at_fermi_level_with_spin_orbit_per_eV_per_atom": 0.29, "dimensions_of_bonding": 3, "is_polar": false, "nearest_neighbours_Å": {"Pt–Sb": 2.62, "Cu–Sb": 2.68, "La–Pt": 3.41}, "neighbours": {"La": "6 Pt (2 at 3.41 and 4 at 3.60 Å), 2 Cu at 3.41 Å and 8 Sb (4 at 3.51 and 4 at 3.60 Å) [1 more Sb at 3.78 Å]", "Pt1": "4 Sb at 2.68 Å, 4 Cu at 3.30 Å and 4 La at 3.41 Å", "Pt2": "5 Sb (1 at 2.62 and 4 at 2.67 Å) and 4 La at 3.60 Å", "Cu": "4 Sb at 2.68 Å, 4 Pt at 3.30 Å and 4 La at 3.41 Å", "Sb1 and Sb2": "4 Pt at 2.67 Å, 4 Sb at 3.30 Å and 4 La at 3.60 Å", "Sb3": "3 Pt (1 at 2.62 and 2 at 2.68 Å), 2 Cu at 2.68 Å and 4 La at 3.51 Å [1 more La at 3.78 Å]"}, "lowest_mixture_of_other_formulas": [{"formula": "LaPtSb", "space_group": "P6_3mc", "share_of_atoms": 0.6, "formation_energy_eV_per_atom": -1.339, "structure_is_by_analogy": true}, {"formula": "PtSb2", "space_group": "Pa-3", "share_of_atoms": 0.3, "formation_energy_eV_per_atom": -0.53, "structure_is_from": "the Materials Project"}, {"formula": "Cu", "share_of_atoms": 0.1}], "energy_above_that_mixture_meV_per_atom": 66}, "structure": {"cell": {"a": 4.673, "c": 10.437}, "sites": [["La", "2g", 0, 0.5, 0.2377], ["Pt", "1a", 0, 0, 0], ["Pt", "2g", 0, 0.5, 0.6242], ["Cu", "1b", 0.5, 0.5, 0], ["Sb", "1c", 0.5, 0.5, 0.5], ["Sb", "1d", 0, 0, 0.5], ["Sb", "2g", 0, 0.5, 0.8752]], "relaxed_in": "r²SCAN", "before_relaxation": {"source": "a calculated one from the Alexandria database", "space_group": "P-4m2", "cell": {"a": 4.685, "c": 10.55}, "sites": [["La", "2g", 0, 0.5, 0.2382], ["Pt", "1a", 0, 0, 0], ["Pt", "2g", 0, 0.5, 0.6261], ["Cu", "1b", 0.5, 0.5, 0], ["Sb", "1c", 0.5, 0.5, 0.5], ["Sb", "1d", 0, 0, 0.5], ["Sb", "2g", 0, 0.5, 0.8749]]}}, "notes_on_the_results": {"notes": ["No lower state came from starting with parallel spins."]}, "run_times": {"relaxation_and_ground_state": ["The learned potential PET-MAD, first guess at the structure, which DFT may not use (10 atoms): 15 s on 4 vCPUs (Intel Xeon).", "Our DFT code, r²SCAN single point, 5 runs (10 atoms): from 13 s (144 k-points, light settings) to 29 s (384 k-points) on 4 vCPUs (AMD EPYC), summing to 1.7 min.", "Our DFT code, r²SCAN relaxation (10 atoms, 192 k-points, 6 steps): 15 s on 16 vCPUs (AMD EPYC).", "Our DFT code, r²SCAN single point with band energies (10 atoms, 196 k-points, bands at 121 k-points): 14 s on 16 vCPUs (AMD EPYC).", "Our DFT code, r²SCAN single point with density of states (10 atoms, 72 k-points, 576-point k-mesh for the density of states): 26 s on 4 vCPUs (AMD EPYC).", "Our DFT code, r²SCAN+SOC single point with density of states (10 atoms, 72 k-points, 576-point k-mesh for the density of states): 36 s on 16 vCPUs (AMD EPYC).", "Together these used 27 vCPU-minutes."]}}